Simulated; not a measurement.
{"formula": "Te2Se", "space_group": "P6_3mc", "property": "refractive index and optical absorption", "method": {"name": "r²SCAN with spin–orbit coupling, by independent particles, with the shift that would give HSE06's gap without the coupling, and without excitons, local fields or phonons", "program": "dft", "known_error": "In our tests it missed 15 measured gaps of compounds of Tl, Pb or Bi by 0.4 eV on average, mostly too low, and eight refractive indices were 4% too high."}, "notes": ["Each transition is smeared by 0.1 eV, which limits how well an onset is placed.", "Local fields would lower the index and the absorption most for light polarised perpendicular to its layers. In our tests on four layered semiconductors, that index less the one within the layers was 0.2 to 0.6 too high, so a large birefringence may be half the real one, and a small one many times too small or of the wrong sign.", "The remaining notes are on the crystal's structure and ground state.", "Without spin–orbit coupling, a narrow gap in r²SCAN+rVV10 of a compound of Sb, Te, Hg or Tl can be too wide as well as too narrow.", "With spin–orbit coupling a gap in r²SCAN+rVV10 is usually too narrow, so it needn't be nearer the real one than the gap without."], "structure": {"cell": {"a": 4.07, "c": 12.738}, "sites": [["Te", "2a", 0, 0, 0], ["Te", "2b", "1/3", "2/3", 0.1472], ["Se", "2b", "1/3", "2/3", 0.7738]], "relaxed_in": "r²SCAN+rVV10", "starting_structure": "a calculated one from the Open Quantum Materials Database"}, "values": {"refractive_index_at_long_wavelengths": 5.57, "electronic_permittivity": 31.0, "refractive_index_at_589_nm": 5.96, "refractive_index_at_589_nm_by_polarisation": {"across c": 5.56, "along c": 6.72}, "birefringence_at_long_wavelengths": 0.567, "birefringence_at_589_nm": 1.159, "abbe_number": null, "onset_of_direct_absorption_at_1_per_μm_eV": 0.66, "onset_above_band_gap_eV": 0.17, "onset_of_direct_absorption_at_10_per_μm_eV": 0.94, "direct_absorption_at_589_nm_per_μm": 90, "efficiency_of_an_ideal_solar_cell_0.5_μm_thick_by_direct_absorption_percent": 13.1}, "ground_state": {"method": "r²SCAN+rVV10", "program": "dft", "energy_above_hull_meV_per_atom": 56, "magnetic_order": "none"}, "notes_on_the_results": {"notes": ["Every transition is moved up by 0.18 eV, which without the coupling would make the least direct gap 0.85 eV, as in HSE06. The coupling narrows r²SCAN's least direct gap by 0.26 eV, to 0.40 eV, which the shift makes 0.59 eV. It narrows r²SCAN's band gap by 0.31 eV, and the same change turns the 0.80 eV in HSE06 into 0.49 eV.", "Some polarisation reaches 1 per μm at 0.65 eV, and at 0.76 eV all of them do, a spread of 0.10 eV. By axis, it is first reached at 0.65 eV across c and 0.76 eV along c.", "Up to 8 eV, the mean ε₂, smoothed, has a peak of 49 at 2.2 eV.", "Light of 589 nm lies above the direct gap, so the index there is the real part of a complex one, which we haven't tested and which can change fast with the wavelength. The mean index doesn't rise from 656 nm to 486, where it is 6.23 and 4.08, so it has no Abbe number.", "Sunlight (AM1.5G) offers 66.8 mA/cm² above the band gap of 0.49 eV, of which a film 500 nm thick on a mirror, with no reflection at its front, absorbs 61.0. With only the radiative loss of a perfect absorber with that gap, a film's efficiency would be 13.1%.", "Without the coupling, by the same functional and shift, absorption would reach 1 per μm at 0.85 eV, which is 0.05 eV above its band gap of 0.80 eV; the spread between polarisations would be 0.14 eV; at 589 nm the absorption would be 67 per μm and the index 6.64; a film's efficiency would be 24.3%.", "The onsets share the error of HSE06's gap. In our tests on 27 semiconductors to which it gave under 1 eV, HSE06 missed the measured gap by 0.2 eV on average.", "The remaining notes are on the crystal's structure and ground state.", "The crystal's relaxation began in space group Cmc2_1 with 6 atoms in the primitive cell, and ended within 0.03 Å of the higher symmetry of space group P6_3mc.", "The crystal lies 56 meV per atom above another structure of this formula, one from our own calculations in space group C2, whose strongest bonds, judged by their lengths, form chains."]}, "run_times": {"this_property": ["r²SCAN single point, 2 runs (6 atoms): 3 s (48 k-points) and 17 s (243 k-points) on 4 vCPUs (AMD EPYC).", "r²SCAN single point with band energies, 4 runs (6 atoms, 128 k-points): from 11 s (bands at 10 k-points) to 39 s (bands at 147 k-points) on 4 vCPUs (AMD EPYC), summing to 84 s.", "HSE06 single point with band energies (6 atoms, 96 k-points, bands at 9 k-points): 98 s on 16 vCPUs (AMD EPYC).", "r²SCAN+SOC single point with band energies (6 atoms, 96 k-points, with a search for the band edges): 3.5 min on 16 vCPUs (AMD EPYC).", "r²SCAN+SOC single point with independent-particle optics (6 atoms, 225 k-points, 1,800-point k-mesh for the optics, 66 empty bands): 7.4 min on 16 vCPUs (AMD EPYC).", "r²SCAN single point with independent-particle optics (6 atoms, 225 k-points, 1,800-point k-mesh for the optics, 33 empty bands): 1.8 min on 16 vCPUs (Intel Xeon).", "r²SCAN single point with independent-particle optics (6 atoms, 225 k-points, 33 empty bands): 10 min on 4 vCPUs (AMD EPYC).", "Together these used 4.6 vCPU-hours."]}}